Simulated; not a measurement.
{"formula": "Ba2CdUO6", "space_group": "Fm-3m", "property": "Seebeck coefficient against doping and temperature", "of": {"carriers": "electrons"}, "method": {"name": "Boltzmann equation at a constant relaxation time, on HSE06's bands with spin–orbit coupling, as our own script fitted them to its levels and r²SCAN's", "program": "The DFT code and BoltzTraP2 26.3.1", "known_error": "In our only tests with gaps over 1 eV in r²SCAN, on three oxides and TiCoSb, whose gaps reach 2.2 eV, it fell short of all 14 measured coefficients, typically by a third."}, "notes": ["BoltzTraP2 interpolated the bands from 48 k-points that symmetry leaves distinct, and misses further points near the edges by about 1 meV.", "Each mass is that of one parabolic band with as many electrons and the same conductivity or Seebeck coefficient.", "While one sign of carrier conducts, the coefficient depends on how the relaxation time changes with energy, and not on its length. The second set of values has scattering in proportion to the density of states, which in doped crystals missed measurements by more, nearly always falling short, and sometimes had the wrong sign.", "Doping only moves the Fermi level in the static crystal's bands, which is crude at 10²¹ per cm³. Phonon drag and polarons are left out, and whether the crystal can be so doped or so heated isn't calculated.", "The remaining notes are on the crystal's structure and ground state.", "A real form can lie above another if it is made at high pressure or temperature. DFT can also misrank two forms, as r²SCAN puts rutile above anatase, and hcp Co above bcc.", "Where empty 5f levels set the gap, that in r²SCAN can be far narrower than a hybrid functional's, and we haven't tested it against measurement.", "With spin–orbit coupling a gap in r²SCAN is usually too narrow, so it needn't be nearer the real one than the gap without."], "caution": "Some of these results are doubtful; see the notes after them.", "structure": {"cell": {"a": 8.651}, "sites": [["Ba", "8c", 0.25, 0.25, 0.25], ["Cd", "4a", 0, 0, 0], ["U", "4b", 0.5, 0.5, 0.5], ["O", "24e", 0.2606, 0, 0]], "relaxed_in": "r²SCAN", "starting_structure": "a calculated one from the Materials Project"}, "values": {"net_doping_per_cm3": [1e+18, 1e+19, 1e+20, 1e+21], "seebeck_coefficient_microvolt_per_K": {"300 K": [-809, -610, -411, -207], "600 K": [-811, -613, -414, -209], "900 K": [-815, -620, -421, -217]}, "seebeck_coefficient_with_scattering_by_density_of_states_microvolt_per_K": {"300 K": [-816, -618, -419, -217], "600 K": [-825, -626, -428, -224], "900 K": [-837, -651, -453, -252]}, "conductivity_over_relaxation_time_1e18_per_ohm_m_s": {"300 K": [9.6e-05, 0.00096, 0.0096, 0.088], "600 K": [4.8e-05, 0.00048, 0.0048, 0.044], "900 K": [3.2e-05, 0.00032, 0.0032, 0.03]}, "fermi_level_above_the_conduction_band_bottom_eV": {"300 K": [-0.23, -0.17, -0.11, -0.05], "600 K": [-0.47, -0.35, -0.23, -0.11], "900 K": [-0.71, -0.54, -0.36, -0.17]}, "conductivity_mass_in_electron_masses": {"300 K": [290, 290, 300, 320], "600 K": [590, 590, 590, 640], "900 K": [870, 870, 880, 950]}, "seebeck_mass_in_electron_masses": {"300 K": [11, 11, 11, 10], "600 K": [5.9, 5.9, 5.8, 5.2], "900 K": [4.0, 4.1, 4.1, 3.7]}, "highest_power_factor_over_relaxation_time_1e10_W_per_m_K2_s": {"300 K": 0.38, "600 K": 0.19, "900 K": 0.14}, "doping_at_that_power_factor_per_cm3": {"300 K": 1e+21, "600 K": 1e+21, "900 K": 1e+21}, "seebeck_coefficient_at_that_power_factor_microvolt_per_K": {"300 K": -207, "600 K": -209, "900 K": -217}, "gap_of_these_bands_eV": 3.32}, "ground_state": {"method": "r²SCAN", "program": "dft", "energy_above_hull_meV_per_atom": 20, "magnetic_order": "none"}, "notes_on_the_results": {"notes": ["The electrons are so heavy that they may hop rather than move in bands, which the calculation assumes.", "The bands are r²SCAN's, corrected by a fit to HSE06's own levels at 43 k-points. Near the edges the fit misses a point that is left out of it by about 1 meV, on average.", "The bands have a gap of 3.32 eV, against a gap of 1.70 eV in r²SCAN with spin–orbit coupling. HSE06 places f bands only roughly, so these results would be unreliable if the narrow f bands of U lay near a band edge, which this calculation doesn't tell.", "Within 0.3 eV of their bottom, the conduction bands have minima at X (one valley). Valleys with a barrier of under 15 meV between them count as one.", "The electrons are so heavy that their band is probably the f band of U, so these values are unreliable.", "At 900 K and light doping, the undoped crystal's own electrons and holes shrink the second set's values, which then hang on the gap.", "The highest power factor is sought among the dopings of 10¹⁷ to 10²¹ per cm³ that give the coefficient the carriers' own sign, and leave the Fermi level within 0.5 eV of the gap. At 300, 600 and 900 K it is still rising at one of those limits.", "The remaining notes are on the crystal's structure and ground state.", "The crystal lies 20 meV per atom above another structure of this formula, one from OQMD in space group C2/m."]}, "run_times": {"this_property": ["r²SCAN+SOC single point with band energies, 3 runs (10 atoms, 4×4×4 k-mesh): from 19 s (bands at 4 k-points) to 28 s (bands at 16 k-points) on 4 vCPUs (Intel Xeon), summing to 71 s.", "r²SCAN+SOC single point with band energies (10 atoms, 4×4×4 k-mesh, bands at 71 k-points): 9 s on 16 vCPUs (AMD EPYC).", "Gaussian-process model of a hybrid's correction to the bands, 3 runs: 1 s each on 4 vCPUs (AMD EPYC), summing to 3 s.", "HSE06+SOC single point with band energies, 2 runs (10 atoms, 3×3×3 k-mesh, light settings): 3.2 min (bands at 17 k-points) and 11 min (bands at 22 k-points) on 16 vCPUs.", "BoltzTraP2, band interpolation and Boltzmann transport (10 atoms, 7 bands, 48 irreducible k-points): 7 s on 4 vCPUs (AMD EPYC).", "BoltzTraP2, band interpolation and search for valleys (10 atoms, 7 bands, 48 irreducible k-points): 3 s on 4 vCPUs (AMD EPYC).", "Together these used 3.9 vCPU-hours."]}}